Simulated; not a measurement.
{"formula": "La2S3", "space_group": "Pnma", "property": "point defect", "of": {"defect": "S vacancy", "site": ["S", "4c", 0.3714, 0.25, 0.567]}, "method": {"name": "HSE06 supercell at one k-point, with the atoms held where r²SCAN+rVV10 left them after a search in PBEsol, and corrected for its size", "program": "VASP 6.6.1, with our DFT code for the band gap and the permittivities, and pydefect 0.10.1 for the correction", "known_error": "Seven anion vacancies' levels were 0.5 eV from measured ones on average."}, "notes": ["A shallow level's depth isn't the hybrid's own, since the model takes its mass and permittivity from the study in r²SCAN.", "The remaining notes are on the crystal's structure and ground state.", "The gap in r²SCAN+rVV10 is typically 20 to 30% too narrow, by our tests."], "caution": "Some of these results are doubtful; see the notes after them.", "structure": {"cell": {"a": 7.587, "b": 4.15, "c": 15.844}, "sites": [["La", "4c", 0.145, 0.25, 0.2045], ["La", "4c", 0.2645, 0.25, 0.9558], ["S", "4c", 0.0103, 0.25, 0.3903], ["S", "4c", 0.1462, 0.25, 0.7802], ["S", "4c", 0.3714, 0.25, 0.567]], "relaxed_in": "r²SCAN+rVV10", "starting_structure": "a measured one from the Crystallography Open Database"}, "values": {"host_band_gap_eV": 1.73, "stable_charges": [2, 1, 0], "further_charges_may_be_stable": true, "transition_levels": [{"charges": "+2/+1", "above_valence_band_eV": 1.65, "below_conduction_band_eV": 0.08, "kind": "shallow donor"}, {"charges": "+1/0", "above_valence_band_eV": 1.71, "below_conduction_band_eV": 0.02, "kind": "shallow donor"}]}, "ground_state": {"method": "r²SCAN+rVV10", "program": "our DFT code", "energy_above_hull_meV_per_atom": 0, "magnetic_order": "none"}, "notes_on_the_results": {"notes": ["Charges from +2 to 0 were calculated, in a supercell of 80 atoms whose images lie 11.2 Å apart. There, at one mean-value k-point, away from Γ, VASP relaxed seven defect structures with PBEsol, and then, with r²SCAN+rVV10, the best at each charge that the defect held. A relaxation stops, often at its first step in the second functional, once it is predicted to gain under 4 meV more in the first or 8 meV in the second, and that gain is counted. One that runs out of steps may have up to 50 meV left. The size correction (after Kumagai and Oba) uses a static permittivity of 18 to 20 by axis. Of three sites it is on the one that is lowest at a charge of +2, by 0.21 and 0.46 eV in PBEsol. Its other charges were started only there, and on another site its levels may differ.", "VASP then ran HSE06 on two of the defect's structures and on the perfect cell, with the atoms held. Those are the states that were stable in r²SCAN or might become so, and the hybrid hasn't tested any other charge. The valence-band top is the perfect cell's highest level, moved by r²SCAN's step from its k-point to the true top, and the gap of 1.7 eV is HSE06's by our DFT code.", "As the Fermi level rises through the gap, the defect's charge goes from +2 to +1, then 0. (+2/+1) is shallow: no deeper state of its electron was found, and a hydrogen-like model with a calculated band mass of 0.49 free-electron masses binds it by roughly 0.076 eV. (+1/0) is shallow: no deeper state of its electron was found, and a hydrogen-like model with a calculated band mass of 0.49 free-electron masses binds it by roughly 0.019 eV. No negative state was found to be stable in the gap.", "Counting from the valence-band top, the study from r²SCAN+rVV10's energies, in the same gap, has (+2/+1) shallow, about 0.076 eV from the conduction-band bottom by a hydrogen-like model; (+1/0) shallow, about 0.019 eV from the conduction-band bottom by a hydrogen-like model.", "At a charge of +2, its 5 nearest La (at first 2.91 to 3.01 Å away) move about 0.2 Å outwards, and its nearest S (at first 3.20 Å away) moves about 0.4 Å inwards.", "In HSE06 some of the charge is in a band at a charge of +1, so that state is left out.", "Much of the conduction-band bottom lies on La, whose 4f levels r²SCAN+rVV10 misplaces, so the defect's levels are less sure than usual. No run was made at a negative charge, since the search stops where PBEsol shows no level of the defect's own for more electrons, so such a state isn't ruled out.", "These further numbers aren't settled. A state at a charge of +1 isn't counted, since some of the charge is in a band. If it is counted, then by HSE06's own states, at +2 and +1, (+2/+1) lies 0.17 eV inside the conduction band. The energy of so spread an electron depends on the cell. At its one k-point, the perfect crystal's lowest empty level lies 0.45 eV above the conduction-band bottom, and the electron gains up to 0.07 eV by exchange with itself.", "The remaining notes are on the crystal's structure and ground state.", "Learned potentials relaxed some other structures of this formula and put them higher, and DFT didn't calculate them, so one may still be lower."]}, "run_times": {"this_property": ["Our DFT code, r²SCAN single point, 2 runs (20 atoms): 29 s (24 k-points) and 52 s (80 k-points) on 4 vCPUs (AMD EPYC).", "Our DFT code, r²SCAN single point with band energies (20 atoms, 24 k-points, bands at 44 k-points): 15 s on 16 vCPUs (AMD EPYC).", "Our DFT code, r²SCAN single point with band energies (20 atoms, 24 k-points, bands at 4 k-points): 21 s on 4 vCPUs (AMD EPYC).", "Our DFT code, HSE06 single point with band energies (20 atoms, 30 k-points, bands at 1 k-point): 2.1 min on 32 vCPUs (AMD EPYC).", "Our DFT code, r²SCAN single point with band energies (20 atoms, 40 k-points, bands at 4 k-points): 22 s on 4 vCPUs (AMD EPYC).", "Our DFT code, r²SCAN DFPT Γ-point phonons, permittivity and Born charges with their ground state (20 atoms, 40 k-points, further k-points of its own for the field's response): 1.7 min on 16 vCPUs (AMD EPYC).", "pydefect, finite-size charge corrections, 8 runs: 2 to 5 s each on 4 vCPUs, summing to 21 s.", "Its runs, timed or not, include those on the perfect crystal, and the semilocal search for the defect's structures."]}}